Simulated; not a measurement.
{"formula": "Na6BiF12", "space_group": "P-1", "property": "magnetic ground state among collinear orders", "method": {"name": "r²SCAN", "program": "dft", "known_error": "On insulators without a U in our tests, it told rightly whether a magnet has a net moment or is an antiferromagnet in 124 of 135, missed measured ordered moments by 0.4 μB on average, and gave an order to 9 of 22 that really have none. Its competing phases and elements may have used any of our builds. Put on one zero, their energies agreed within 0.13 meV per atom in nine of ten, but about one magnetic run in fifty ended in another state."}, "notes": ["The moments are spins alone, and a site's is that within a sphere whose radius is about 0.4 of its atom's shortest bond.", "A label such as F5 counts that element's sites, in the structure's order.", "The values with spin–orbit coupling rest on a further run, with no atom moved and the spins started along c. All the others leave it out.", "Where the moments lie on non-metals, the gap in r²SCAN can be far narrower than a hybrid functional's."], "caution": "Some of these results are doubtful; see the notes after them.", "values": {"magnetic_order": "ferromagnetic", "kind_of_order_is_decided_in_this_method": true, "net_moment_μB_per_formula_unit": 1.0, "magnetisation_T": 0.044, "site_moments_μB": {"F5": 0.03, "F6": 0.46}, "with_spin_orbit": {"sizes_of_spin_moments_μB": {"F": {"from": 0.0, "to": 0.46}}, "net_spin_moment_μB_per_formula_unit": 1.0}, "without_it_on_the_same_k_points": {"sizes_of_spin_moments_μB": {"F": {"from": 0.0, "to": 0.46}}, "net_spin_moment_μB_per_formula_unit": 1.0}, "list_of_orders": [{"order": "parallel spins", "energy_meV_per_magnetic_atom": 0}, {"order": "spins opposed in 2/3 of the F–F pairs at 2.97 Å", "energy_meV_per_magnetic_atom": 10.9}, {"order": "no moments", "energy_meV_per_magnetic_atom": 65}]}, "structure": {"cell": {"a": 6.238, "b": 6.371, "c": 7.016, "alpha": 72.4, "beta": 83.79, "gamma": 89.04}, "sites": [["Na", "2i", 0.1084, 0.3615, 0.3831], ["Na", "2i", 0.3528, 0.6293, 0.8422], ["Na", "2i", 0.4549, 0.746, 0.3556], ["Bi", "1a", 0, 0, 0], ["F", "2i", 0.024, 0.2837, 0.0661], ["F", "2i", 0.0694, 0.8616, 0.2842], ["F", "2i", 0.2357, 0.5113, 0.6054], ["F", "2i", 0.3127, 0.0127, 0.8955], ["F", "2i", 0.3541, 0.56, 0.1632], ["F", "2i", 0.4154, 0.1141, 0.4081]], "relaxed_in": "r²SCAN", "starting_structure": "a calculated one from the Alexandria database"}, "ground_state": {"method": "r²SCAN", "program": "dft", "energy_above_hull_meV_per_atom": 80}, "notes_on_the_results": {"notes": ["By their coarse meshes of k-points, the list's energies can be several meV off.", "The crystal's relaxation began in space group R-3 with 19 atoms in the primitive cell, and didn't keep that symmetry.", "This is the lowest state found from 11 collinear starts. The list's distances and energies, per magnetic atom, are from rougher runs with fewer k-points, on the structure relaxed from parallel spins. The atoms that count as magnetic here are 1/6 of the F."]}}